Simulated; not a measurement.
{"formula": "TiP2", "space_group": "Pnma", "property": "thermal expansion", "method": {"name": "the quasi-harmonic approximation to first order (Grüneisen's relation), by finite displacements in r²SCAN", "program": "The DFT code for the forces and stresses, with our own scripts for the phonons and their sums", "known_error": "In our test of r²SCAN on 24 metals, mostly elements, the mean coefficient near 300 K was typically 10% from the measured one, and nine in ten were within 27%, while along an axis r²SCAN and PBEsol differed by up to 7 × 10⁻⁶/K in seven metals, and by 17 in a layered one."}, "notes": ["The phonons are frozen waves at one special wavevector, in a supercell of 48 atoms, with the crystal pulled and pushed by up to 0.8%.", "The modes and the stiffness are kept as at 0 K, so above 300 K a real crystal's coefficient usually rises further than these do.", "The full quasi-harmonic approximation, which lets the crystal soften as it swells and here, as a simplification, takes each frequency as a straight line in the strain, is no surer than the first order.", "In our test, a finer set of wavevectors typically moved the Grüneisen parameter of a group of modes by under 0.1, but by up to 0.4, and its mean frequency by up to 6%.", "The listed modes are at the volume of 0 K, and their Grüneisen parameters are for pressure from all sides. A single mode's is less sure than a group's, above all at a low frequency.", "In a metal the axes are much less sure than their mean.", "Left out are defects, melting and other changes of phase, and any anharmonicity beyond the modes' shift with strain.", "A mean coefficient is over the directions, and at one temperature unless a range is named. The bulk moduli are Reuss's bound. Those at 0 and 300 K are the static lattice's at those temperatures' volumes, so they have only the softening that comes from swelling. The modes are grouped by frequency, and their Grüneisen parameters are weighted by heat capacity. Those, the thermal pressures and any compliances are at the volume of 0 K with zero-point motion, and the mean coefficient is the thermal pressure over three times the modulus there.", "Wavevectors q are in the reciprocal axes of the conventional cell."], "values": {"mean_linear_expansion_at_300_K_1e-6_per_K": 10.1, "expansion_by_axis_at_300_K_1e-6_per_K": {"a": 11.0, "b": 9.9, "c": 9.5}, "thermal_pressure_by_axis_at_300_K_MPa_per_K": {"a": 4.0, "b": 3.8, "c": 4.3}, "compliances_at_0_K_per_TPa": {"S11": 4.52, "S22": 4.22, "S33": 3.66, "S12": -0.79, "S13": -0.89, "S23": -0.73}, "mean_linear_expansion_by_temperature_1e-6_per_K": {"100 K": 3.8, "200 K": 8.5, "300 K": 10.1, "400 K": 10.8, "500 K": 11.2, "700 K": 11.5, "1000 K": 11.7, "1300 K": 11.8}, "mean_linear_expansion_from_300_to_1000_K_1e-6_per_K": 11.3, "fully_quasi_harmonic_expansion_at_300_K_1e-6_per_K": 10.6, "mean_gruneisen_parameter_at_300_K": 1.6, "mean_frequency_by_third_of_the_modes_cm-1": {"lowest": 199, "middle": 286, "highest": 349}, "gruneisen_parameter_by_third_of_the_modes": {"lowest": 1.5, "middle": 1.6, "highest": 1.7}, "part_of_mean_expansion_by_third_of_the_modes_1e-6_per_K": {"lowest": 3.5, "middle": 3.4, "highest": 3.3}, "thermal_pressure_at_300_K_MPa_per_K": 4.0, "zero_point_swelling_percent_of_volume": 0.71, "volume_at_300_K_Å3_per_atom": 14.39, "density_at_300_K_g_per_cm3": 4.22, "static_bulk_modulus_GPa": 135, "bulk_modulus_at_0_K_GPa": 132, "bulk_modulus_at_300_K_GPa": 130, "heat_capacity_at_constant_pressure_at_300_K_J_per_K_mol_atoms": 21.9, "specific_heat_at_300_K_J_per_g_K": 0.598, "electrons_part_of_heat_capacity_J_per_K_mol_atoms": 0.2, "calculated_wavevectors": [{"at": "q = (1/2, 1/4, 1/2)", "modes_as_cm-1_and_gruneisen_parameter": [[167, 1.8], [167, 1.8], [180, 1.32], [180, 1.32], [186, 1.53], [186, 1.53], [188, 1.08], [188, 1.08], [236, 1.62], [236, 1.62], [240, 1.84], [240, 1.84], [261, 1.67], [261, 1.67], [265, 1.68], [265, 1.68], [277, 1.73], [277, 1.73], [296, 1.71], [296, 1.71], [304, 1.42], [304, 1.42], [311, 1.48], [311, 1.48], [317, 1.85], [317, 1.85], [326, 1.63], [326, 1.63], [339, 1.88], [339, 1.88], [344, 1.76], [344, 1.76], [379, 1.75], [379, 1.75], [391, 1.34], [391, 1.34]]}]}, "measured": ["Measured on TiP2 (phase not stated): density 4.272 g/cm³ (X-ray)."], "structure": {"cell": {"a": 6.158, "b": 3.351, "c": 8.268}, "sites": [["Ti", "4c", 0.2329, 0.25, 0.166], ["P", "4c", 0.0884, 0.25, 0.8624], ["P", "4c", 0.1208, 0.25, 0.46]], "relaxed_in": "r²SCAN", "starting_structure": "a calculated one from the Materials Project"}, "ground_state": {"method": "r²SCAN", "program": "dft", "energy_above_hull_meV_per_atom": 0, "magnetic_order": "none"}, "notes_on_the_results": {"notes": ["The wavevectors were chosen by the learned potentials PET-OMAD and PET-MAD, which give 9.9 and 12.9 × 10⁻⁶/K for the mean coefficient at 300 K, on structures that the potentials relaxed and DFT didn't. In our tests such a set typically missed a denser one's mean coefficient by 1%, and one time in ten by 4%, and an axis by three times as much.", "No mode at these wavevectors has a negative Grüneisen parameter.", "In DFT the crystal has no imaginary mode at the wavevectors that were calculated for these numbers, near the volume that zero-point motion gives it. The electrons are smeared by 0.25 eV, which can hide an instability that comes from states near the Fermi level. The crystal is stable throughout the zone in the learned potentials PET-OMAD, PET-MAD and PET-OMat, on structures that the potentials relaxed and DFT didn't.", "A separate calculation of its harmonic spectrum, by frozen waves, found no imaginary mode at its own wavevectors."]}, "run_times": {"this_property": ["The learned potential PET-OMAD, relaxation, and quasi-harmonic phonons in supercells (12-atom unit cell): 2.6 min on 4 vCPUs (AMD EPYC).", "The learned potential PET-MAD, relaxation, and quasi-harmonic phonons in supercells (12-atom unit cell): 4.0 min on 4 vCPUs (AMD EPYC).", "The learned potential PET-OMat, relaxation, and quasi-harmonic phonons in supercells (12-atom unit cell): 2.6 min on 4 vCPUs (AMD EPYC).", "r²SCAN single point, 28 runs (12 atoms, 360 k-points): from 17 s to 53 s (531 eV cutoff) on 4 vCPUs, summing to 14 min.", "r²SCAN single point, 30 runs (48 atoms, 4×4×4 k-mesh): 39 to 68 s each on 16 vCPUs, summing to 27 min.", "Together these used 8.9 vCPU-hours."]}}